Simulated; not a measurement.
{"formula": "C16H32N2O9", "space_group": "C2", "property": "refractive index and optical absorption", "method": {"name": "r²SCAN+rVV10 by independent particles, moved to HSE06's gap, without excitons, local fields, phonons or spin–orbit coupling", "program": "dft", "known_error": "In our tests on three crystals of molecules or rare-gas atoms the refractive index was 6 to 9% too high, partly because their relaxed cells are denser than the measured ones."}, "notes": ["The onsets rest on HSE06's gap, which is too narrow in such crystals, and leave out excitons, which lower a real edge and so take back much of that error, or reverse it. In our two tests, that gap lay 0.3 and 0.4 eV above the measured edge of absorption.", "Coordinates of k are in the reciprocal axes of the conventional cell.", "The remaining notes are on the crystal's structure and ground state.", "In a crystal of molecules, the gap in r²SCAN+rVV10 was typically 35 to 45% narrower than by G₀W₀ in our tests."], "structure": {"cell": {"a": 12.199, "b": 7.221, "c": 9.414, "beta": 94.18}, "sites": [["C", "4c", 0.0188, 0, 0.2016], ["C", "4c", 0.0562, 0.3655, 0.3364], ["C", "4c", 0.115, 0.1198, 0.1652], ["C", "4c", 0.1201, 0.5338, 0.3922], ["C", "4c", 0.1999, 0.723, 0.8035], ["C", "4c", 0.2271, 0.0585, 0.2316], ["C", "4c", 0.2254, 0.3879, 0.2201], ["C", "4c", 0.2376, 0.4762, 0.3687], ["H", "4c", 0.0313, 0.3914, 0.689], ["H", "4c", 0.0241, 0.8712, 0.1404], ["H", "4c", 0.0379, 0.4351, 0.0759], ["H", "4c", 0.0478, 1.0132, 0.6182], ["H", "4c", 0.0584, 0.0675, 0.836], ["H", "4c", 0.0657, 0.2535, 0.414], ["H", "4c", 0.0983, 0.6583, 0.3302], ["H", "4c", 0.1074, 0.564, 0.5033], ["H", "4c", 0.1183, 0.1124, 0.0489], ["H", "4c", 0.1098, 0.639, 0.9591], ["H", "4c", 0.1238, 0.7294, 0.7344], ["H", "4c", 0.2045, 0.2154, 0.6907], ["H", "4c", 0.2224, 0.0508, 0.3472], ["H", "4c", 0.2308, 0.8489, 0.0919], ["H", "4c", 0.2379, 0.4946, 0.1399], ["H", "4c", 0.2347, 0.8716, 0.5522], ["O", "2a", 0, 0.5183, 0], ["O", "4c", 0.0181, 0.9562, 0.3481], ["O", "4c", 0.1752, 0.719, 0.9487], ["O", "4c", 0.1834, 0.1202, 0.6187], ["O", "4c", 0.2347, 0.3852, 0.8145], ["N", "4c", 0.1092, 0.3179, 0.2032]], "relaxed_in": "r²SCAN+rVV10", "starting_structure": "a measured one from the Crystallography Open Database"}, "values": {"refractive_index_at_long_wavelengths": 1.63, "electronic_permittivity": 2.65, "refractive_index_at_589_nm": 1.64, "refractive_index_at_589_nm_by_polarisation": {"at 15° from a": 1.63, "along b": 1.64, "at 11° from c": 1.65}, "birefringence_at_long_wavelengths": 0.012, "birefringence_at_589_nm": 0.012, "abbe_number": 76, "onset_of_direct_absorption_at_1_per_μm_eV": 6.76, "onset_above_band_gap_eV": 0.13, "onset_of_direct_absorption_at_10_per_μm_eV": 8.2, "direct_absorption_at_589_nm_per_μm": 0, "efficiency_of_an_ideal_solar_cell_0.5_μm_thick_by_direct_absorption_percent": 0.0}, "ground_state": {"method": "r²SCAN+rVV10", "program": "dft", "energy_above_hull_meV_per_atom": 165, "magnetic_order": "none"}, "notes_on_the_results": {"notes": ["Every transition is moved up by 1.19 eV, which makes the least direct gap 6.69 eV, as in HSE06. The band gap in HSE06 is 6.63 eV, and without phonons nothing is absorbed between the two.", "The transition across r²SCAN+rVV10's least direct gap, at a point near k = (0.45, 0, −0.13), is weak: its Kane energy 2|p|²/m is 0.04 eV, as a mean over polarisations. No transition at that point up to 3.0 eV higher has a mean Kane energy of 1 eV.", "Some polarisation reaches 1 per μm at 6.72 eV, and at 6.84 eV all of them do, a spread of 0.12 eV. The first polarisation lies at 20° from a and the last along b, 90° apart."]}, "run_times": {"this_property": ["HSE06 single point with band energies (59 atoms, 18 k-points, bands at 5 k-points): 54 s on 16 vCPUs (Intel Xeon).", "r²SCAN+rVV10 single point with independent-particle optics (59 atoms, 48 k-points, 198 bands, k·p interpolation between the k-points): 77 s on 16 vCPUs (Intel Xeon).", "r²SCAN+rVV10 single point with independent-particle optics (59 atoms, 48 k-points, 1 k-point for the optics, 86 empty bands): 45 s on 16 vCPUs (Intel Xeon).", "Together these used 47 vCPU-minutes."]}}